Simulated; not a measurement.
{"formula": "ScNb2Al4", "space_group": "I4/mmm", "property": "surface energy and work function", "of": {"face": "(1 0 1)", "termination": "half a plane of Sc, with Nb at 1.06 Å beneath it as cut"}, "method": {"name": "r²SCAN on a slab", "program": "dft", "known_error": "In our r²SCAN tests, work functions were 0.2 eV too low on average and up to 0.7 (37 faces of 16 crystals), and five elements' mean surface energies within 21% of measurement; compounds' are untested."}, "notes": ["The surface stress is rough: in our test on one face of a metal, it went from 0.8 to 1.9 N/m with the mesh and the thickness.", "The cut leaves half of one plane on each side, and a face that ends in a whole plane can have very different values.", "The cut breaks 20.4 Sc–Al (2.90 to 3.31 Å), 13.6 Nb–Al (2.80 Å), 6.8 Al–Al (2.91 Å) and 3.4 Nb–Nb (2.72 Å) bonds per nm², for the two new faces together.", "The slab is bare and stoichiometric. A learned potential (PET-OMat) chose its cut and starting positions, from which r²SCAN relaxed it. A reconstruction may have been missed, and no other thickness was tried."], "structure": {"cell": {"a": 6.766, "c": 5.448}, "sites": [["Sc", "2a", 0, 0, 0], ["Nb", "4d", 0, 0.5, 0.25], ["Al", "8h", 0.3031, 0.3031, 0]], "relaxed_in": "r²SCAN", "starting_structure": "a calculated one, made by putting other elements into a structure from the Materials Project or the Crystallography Open Database and relaxing it with the learned potential PET-OMat", "slab": {"atoms": 56, "thickness_A": 17.0, "surface_cell": {"a": 5.51, "b": 11.01, "gamma": 104.2}}}, "values": {"surface_energy_J_per_m2": 1.94, "work_function_eV": 3.52, "tensile_surface_stress_averaged_over_directions_N_per_m": 0.7, "outer_atoms_move_out_from_slab_middle_A": {"Sc": -0.47}}, "ground_state": {"method": "r²SCAN", "program": "dft", "energy_above_hull_meV_per_atom": 17, "magnetic_order": "none"}, "notes_on_the_results": {"notes": ["Another cut of this face gives 1.92 J/m²."]}, "run_times": {"this_property": ["The learned potential PET-OMat, first guess at the structure, which DFT may not use (7 atoms): 7 s on 4 vCPUs (AMD EPYC).", "The learned potential PET-OMat, screening and relaxations of candidate slabs, 3 runs (at most 112 atoms): from 39 s (1 face) to 2.9 min (12 faces) on 16 vCPUs, summing to 4.6 min.", "r²SCAN relaxation in a fixed cell (21 atoms, 49 k-points, cell with vacuum, 4 steps): 45 s on 4 vCPUs (Intel Xeon Platinum 8488C).", "r²SCAN relaxation in a fixed cell, 3 runs (cell with vacuum): from 22 s (28 atoms, 42 k-points, 4 steps) to 54 s (56 atoms, 28 k-points, 6 steps) on 16 vCPUs, summing to 2.0 min.", "r²SCAN single point, 5 runs: from 21 s (7 atoms, 1,600 k-points) to 76 s (14 atoms, 800 k-points) on 4 vCPUs, summing to 3.5 min.", "r²SCAN single point, 3 runs (cell with vacuum): from 23 s (28 atoms, 80 k-points) to 2.6 min (56 atoms, 50 k-points) on 16 vCPUs (Intel Xeon), summing to 3.5 min.", "Together these used 3.0 vCPU-hours.", "These runs were for 4 cuts of its faces together."]}}